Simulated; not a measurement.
{"formula": "HfVSi2O7", "space_group": "C2", "property": "magnetocrystalline anisotropy and orbital moments", "method": {"name": "r²SCAN with spin–orbit coupling, in the projected form, by second variation", "program": "dft", "known_error": "On insulators with first-row d³ or high-spin d⁵ ions in our tests, it missed the measured anisotropy by up to 0.35 meV per magnetic atom. On eight of those in the DFT code, second variation missed by up to 0.13 meV, which was half of that crystal's measured value, and gave the wrong sign for one with a tiny anisotropy. r²SCAN has no unique form for spins that can tilt. On 60 random magnets with small cells, in the DFT code but with older PAW data and coarser k-meshes, the spin–orbit part in its multicollinear form, which we trust less, differed from the projected form's by a median of 21%, and had the other sign for 6. In the projected form, second variation came within 10% of self-consistent runs for 56 of the 58 of those that had both."}, "notes": ["Spin–orbit coupling is added to the collinear state by second variation. In r²SCAN the spin moments within atomic spheres are V ±2.25 μB. This calculation leaves out the U, so its moments and gap differ from the ground state's. Without spin–orbit coupling, and on a rough k-mesh, the gap is about 2.1 eV.", "With so heavy an element, second variation can be a third off a self-consistent result.", "The anisotropy is for 0 K, and includes the dipolar energy. We haven't tested the orbital moments against measurements.", "The remaining notes are on the crystal's structure and ground state.", "In our tests on oxides, the gap in r²SCAN with a U missed measured ones by 0.5 eV on average, and was about as often too wide as too narrow.", "r²SCAN+U can choose the wrong magnetic order, or give one to a crystal that really has none."], "caution": "Some of these results are doubtful; see the notes after them.", "values": {"anisotropy_constant_MJ_per_m3": 0.012, "anisotropy_energy_meV_per_magnetic_atom": 0.0099, "easy_axis": "b", "hard_axis": "[1 0 0.05]", "direction_is_clear_of_the_known_error": false, "orbital_moments_μB": {"spins along b": {"V": -0.03}, "spins along [0.13 0 1]": {"V": -0.03}}}, "structure": {"cell": {"a": 6.549, "b": 8.505, "c": 4.71, "beta": 102.14}, "sites": [["Hf", "2a", 0, 0, 0], ["V", "2a", 0, 0.3754, 0], ["Si", "4c", 0.2219, 0.6847, 0.4091], ["O", "2b", 0, 0.6733, 0.5], ["O", "4c", 0.1119, 0.1847, 0.2809], ["O", "4c", 0.2226, 0.8441, 0.2149], ["O", "4c", 0.2504, 0.0303, 0.7838]], "relaxed_in": "r²SCAN+U (U = 1 eV on V)", "starting_structure": "a calculated one from the Open Quantum Materials Database"}, "ground_state": {"method": "r²SCAN+U", "program": "dft", "energy_above_hull_meV_per_atom": 48, "magnetic_order": "antiferromagnetic"}, "notes_on_the_results": {"notes": ["In the calculated order, spins are opposed in all of the V–V pairs at 4.71 Å and in all at 5.37 Å. The real crystal's pattern can be another.", "The easiest direction comes out as b. Spins along [0.13 0 1] cost 0.0099 meV per magnetic atom more, and along [1 0 0.05], the hardest, 0.0313. The barrier between the first two is K = 0.0124 MJ/m³, to within about 0.0001 from the k-points and their smearing. K is less than semilocal functionals usually miss by in an insulator, so which direction is easier isn't settled.", "In meV per magnetic atom, the energy along [0.13 0 1] less that along b is made of +0.0053 from spin–orbit coupling in second variation and +0.0046 from the dipolar fields between the atoms (without a sample's shape). Half the change in each element's spin–orbit energy is Hf +0.0104, V −0.0046, Si +0.0001, O −0.0006. That splits what two elements cause together equally between them, and would add up to the first part if second order were exact.", "Orbital moments are means over a site's atoms, projected on orthogonalised (Löwdin) atomic orbitals, in second variation, and positive where parallel to the atom's spin.", "The dipolar part is summed over the spin density of the run without spin–orbit coupling. It leaves out each atom's field on itself, taking an atom to be all the points that lie nearest to it. With touching spheres as the atoms, it would be +0.0002 meV per magnetic atom, in place of +0.0046.", "In its projected form, r²SCAN sees the spin density only along the direction that is being tested, so a tilt of the spins away from that direction has no exchange field.", "The finest k-mesh has 288 points, with a smearing of 0.05 eV. The directions are compared by their free energies at that smearing. The PAW data and the cutoff, of 594 eV, are the defaults of the DFT code."]}, "run_times": {"this_property": ["r²SCAN single point (22 atoms, 36 k-points, spin-polarised): 2.0 min on 4 vCPUs (Intel Xeon).", "NumPy and SciPy, dipolar sum over the spin density: 41 s on 4 vCPUs (Intel Xeon).", "r²SCAN single point with force-theorem magnetic anisotropy, continued from the converged state (22 atoms, 36 k-points, 288-point k-mesh for the non-self-consistent bands, spin-polarised): 15 min on 4 vCPUs (Intel Xeon).", "Together these used 71 vCPU-minutes."]}}